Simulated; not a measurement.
{"formula": "SbI3Br2Cl6", "space_group": "P-1", "property": "orbital make-up of the electronic states", "method": {"name": "r²SCAN+rVV10, with Löwdin's projections of the states", "program": "our DFT code", "known_error": "In our tests on 61 crystals, our DFT code and VASP agreed within 0.05 eV on a centre and 1 point on a share nine times in ten, but another choice of orbitals often changes a share by 10 to 60% of itself, and typically moves a centre by 0.1 eV, or by 0.3 for an early metal's d and 0.7 for a metal's p."}, "notes": ["Our DFT code projects the states on free atoms' orbitals, made orthogonal by Löwdin's method, and our own script averages over energy, so counts and shares are approximate.", "A shell's centre is the mean energy of the middle 80% of its filled states, over all its element's atoms, and its marks are the means around their 10% and 90% points. Its count includes its share of the bonds, so a formally empty shell has one too.", "Energies are from the valence-band top, and states are counted down to −17 eV. A shell may have gaps between its marks, so its centre is a mean and needn't be a level. Weight in a distant band can pull a mark far out, and the centre too.", "The shares of the highest filled and the lowest empty state are means over any states that are degenerate with them. Those within 0.3 eV can differ, since a flatter band nearby can outweigh that state.", "The rest of the states lies in shells that aren't named, such as most elements' outer s, or in no orbital, as between the atoms.", "These states are calculated without spin–orbit coupling, which would split Br 4p, I 5p and Sb 5p."], "caution": "The crystal's structure or ground state is in some doubt; see the notes after the results.", "structure": {"cell": {"a": 7.147, "b": 7.251, "c": 7.714, "alpha": 88.02, "beta": 83.32, "gamma": 81.6}, "sites": [["Sb", "1a", 0, 0, 0], ["I", "1g", 0, 0.5, 0.5], ["I", "2i", 0.3345, 0.2688, 0.3292], ["Br", "2i", 0.489, 0.7509, 0.4066], ["Cl", "2i", 0.098, 0.9765, 0.6982], ["Cl", "2i", 0.1539, 0.2788, 0.0061], ["Cl", "2i", 0.2881, 0.8055, 0.0568]], "relaxed_in": "r²SCAN+rVV10", "starting_structure": "a measured one from the Crystallography Open Database"}, "values": {"filled_shells": {"Sb 5s": {"electrons_per_atom": 1.3, "centre_eV": -11.15, "lower_mark_eV": -16.4, "upper_mark_eV": -8.9}, "Sb 5p": {"electrons_per_atom": 2.2, "centre_eV": null, "lower_mark_eV": null, "upper_mark_eV": -4.6}, "I 5p": {"electrons_per_atom": 4.7, "centre_eV": -2.29, "lower_mark_eV": -5.2, "upper_mark_eV": -0.3}, "Br 4p": {"electrons_per_atom": 5.2, "centre_eV": -2.06, "lower_mark_eV": -4.8, "upper_mark_eV": -0.5}, "Cl 3p": {"electrons_per_atom": 5.4, "centre_eV": -2.49, "lower_mark_eV": -5.0, "upper_mark_eV": -1.3}}, "shares_within_0.3_eV_of_the_valence_band_top_percent": {"I 5p": 74, "Br 4p": 22, "Cl 3p": 3, "the rest": 1}, "shares_within_0.3_eV_of_the_conduction_band_bottom_percent": {"Cl 3p": 56, "Sb 5s": 31, "I 5p": 6, "Br 4p": 3, "the rest": 4}, "shares_of_the_highest_filled_state_percent": {"I 5p": 73, "Br 4p": 23, "Cl 3p": 3, "the rest": 1}, "shares_of_the_lowest_empty_state_percent": {"Cl 3p": 56, "Sb 5s": 32, "I 5p": 5, "Br 4p": 2, "the rest": 5}}, "ground_state": {"method": "r²SCAN+rVV10", "program": "our DFT code", "energy_above_hull_meV_per_atom": 0, "magnetic_order": "none"}, "notes_on_the_results": {"notes": ["Part of Sb 5p lies far down, among the s bands, which pull its lower mark down to −15.3 eV, and can pull its centre too, which comes out at −8.10 eV, so neither is given as a value.", "The remaining notes are on the crystal's structure and ground state.", "In our tests on crystals of molecules, so narrow a gap in r²SCAN+rVV10 was typically 25 to 40% narrower than HSE06's, which may itself be too narrow."]}, "run_times": {"this_property": ["Our DFT code, r²SCAN+rVV10 single point with density of states (12 atoms, 4×4×4 k-mesh, 8×8×8 k-mesh for the density of states): 56 s on 16 vCPUs (AMD EPYC)."]}}